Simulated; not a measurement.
{"formula": "Y3Pt2Sn4", "space_group": "C2/m", "property": "relaxed structure and formation energy", "method": {"name": "r²SCAN", "program": "our DFT code", "known_error": "On alloys and other crystals with few anions or none in our tests, it missed measured formation enthalpies by 0.05 eV per atom and volumes by 1.5% on average. Its competing phases and elements may have used any of our builds. Put on one zero, their energies agreed within 0.13 meV per atom in nine of ten, but about one magnetic run in fifty ended in another state."}, "notes": ["DFT took every step of the relaxation. No distortion of lower symmetry was looked for, except any that an order of spins or orbitals brings, so the crystal may be unstable against one.", "The values with spin–orbit coupling rest on a further run, with no atom moved. All the others leave it out. In our tests on six compounds, our DFT code and VASP differed by 0.01 eV per atom on average in the coupling's effect on the formation energy.", "The hull is built from a list of measured and predicted phases of these elements, in the same method. Most of those were relaxed by a learned potential and then loosely by DFT, which in a few left the potential's cell as it was.", "In our tests the cohesive energies of 22 transition metals missed by 0.4 eV per atom on average, and a compound carries its elements' errors in proportion.", "The states at the Fermi level are averaged over about 0.1 eV.", "A label such as Y1 counts that element's sites, in the structure's order.", "The formation energy is relative to hcp Y (ferromagnetic in r²SCAN, unlike the real metal; the moments lower that metal by about 40 meV per Y atom), fcc Pt and grey Sn.", "Our list of phases has no other structure of this formula, so none was compared.", "r²SCAN puts grey tin, the reference for Sn, about 0.1 eV per atom too far below white tin, the metal (against the real difference in Mehl et al., arXiv:2010.07168). So a metal's formation energy can be about 0.1 eV too high for each Sn atom, as our fit to measured intermetallics also finds, with a wide scatter. That changes its energy above the hull only where elemental Sn is a competing phase."], "caution": "Some of these results are doubtful; see the notes after them.", "values": {"formation_energy_eV_per_atom": -0.848, "energy_above_hull_meV_per_atom": 153, "cohesive_energy_eV_per_atom": 4.93, "band_gap_eV": 0.0, "states_at_fermi_level_per_eV_per_atom": 0.42, "unenhanced_sommerfeld_coefficient_mJ_per_K2_per_mol_of_atoms": 0.99, "density_g_per_cm3": 8.52, "volume_Å3_per_atom": 24.51, "magnetic_order": "none", "formation_energy_with_spin_orbit_eV_per_atom": -0.837, "band_gap_with_spin_orbit_eV": 0.0, "states_at_fermi_level_with_spin_orbit_per_eV_per_atom": 0.43, "dimensions_of_bonding": 3, "is_polar": false, "nearest_neighbours_Å": {"Pt–Sn": 2.61, "Y–Pt": 2.93, "Y–Sn": 3.12}, "neighbours": {"Y1": "8 Sn (2 at 3.12, 4 at 3.20 and 2 at 3.50 Å) and 4 Pt at 3.49 Å", "Y2": "4 Pt (1 at 2.93, 2 at 3.17 and 1 at 3.53 Å) and 8 Sn at 3.28 to 3.61 Å", "Pt": "3 Sn at 2.61 Å and 6 Y at 2.93 to 3.53 Å", "Sn1": "2 Pt at 2.61 Å, 1 Sn at 2.80 Å and 6 Y at 3.12 to 3.46 Å", "Sn2": "1 Pt at 2.61 Å, 2 Sn at 2.82 Å and 6 Y at 3.20 to 3.61 Å"}, "lowest_mixture_of_other_formulas": [{"formula": "YPtSn", "space_group": "P-62m", "share_of_atoms": 0.667, "formation_energy_eV_per_atom": -1.183, "structure_is_by_analogy": true}, {"formula": "YSn2", "space_group": "Cmcm", "share_of_atoms": 0.333, "formation_energy_eV_per_atom": -0.639, "structure_is_from": "the Materials Project"}], "energy_above_that_mixture_meV_per_atom": 153, "lower_form_from_a_second_start": {"space_group": "C2/m", "cell": {"a": 10.788, "b": 4.772, "c": 8.816, "beta": 109.73}, "sites": [["Y", "2a", 0, 0, 0], ["Y", "4i", 0.3626, 0, 0.3167], ["Pt", "4i", 0.3486, 0, 0.6721], ["Sn", "4i", 0.0985, 0, 0.4162], ["Sn", "4i", 0.2871, 0, 0.9345]]}}, "structure": {"cell": {"a": 11.276, "b": 4.589, "c": 8.905, "beta": 106.8}, "sites": [["Y", "2a", 0, 0, 0], ["Y", "4i", 0.3228, 0, 0.3559], ["Pt", "4i", 0.3789, 0, 0.6987], ["Sn", "4i", 0.0324, 0, 0.3595], ["Sn", "4i", 0.2942, 0, 0.9419]], "relaxed_in": "r²SCAN", "before_relaxation": {"source": "a guess, made by putting other elements into a known structure and scaling its cell", "space_group": "C2/m", "cell": {"a": 11.664, "b": 4.384, "c": 8.672, "beta": 99.72}, "sites": [["Y", "2a", 0, 0, 0], ["Y", "4i", 0.3344, 0, 0.3393], ["Pt", "4i", 0.3959, 0, 0.7233], ["Sn", "4i", 0.0557, 0, 0.385], ["Sn", "4i", 0.2712, 0, 0.9281]]}}, "notes_on_the_results": {"notes": ["Started from a learned potential's guess instead, DFT relaxes the crystal into another form, with space group C2/m and 23.73 Å³ per atom, which is 38 meV per atom lower, and which the energy above the hull doesn't count.", "Neighbours in that form: Y1 has 8 Sn (4 at 3.23, 2 at 3.34 and 2 at 3.46 Å) and 4 Pt at 3.68 Å. Y2 has 4 Pt (1 at 3.08, 1 at 3.19 and 2 at 3.32 Å), 8 Sn at 3.19 to 3.38 Å and 1 Y at 3.57 Å. Pt has 4 Sn (1 at 2.61, 2 at 2.63 and 1 at 2.87 Å) and 6 Y at 3.08 to 3.68 Å. Sn1 has 3 Pt (2 at 2.63 and 1 at 2.87 Å), 1 Sn at 2.97 Å and 6 Y at 3.25 to 3.46 Å. Sn2 has 1 Pt at 2.61 Å, 2 Sn at 2.88 Å and 6 Y at 3.19 to 3.34 Å. The shortest Pt–Pt distance is 3.88 Å.", "The other values and the later notes are of the crystal, and not of that form.", "No lower state came from starting with parallel spins."]}, "run_times": {"relaxation_and_ground_state": ["The learned potential PET-MAD, first guess at the structure, which DFT may not use (9 atoms): 13 s on 4 vCPUs (AMD EPYC).", "Our DFT code, r²SCAN single point, 5 runs (9 atoms): from 8 s (192 k-points, light settings) to 14 s (50 k-points, spin-polarised) on 4 vCPUs (AMD EPYC), summing to 55 s.", "Our DFT code, r²SCAN single point, 12 runs: from 7 s (9 atoms, 180 k-points, spin-polarised, light settings) to 26 s (18 atoms, 90 k-points, spin-polarised, light settings) on 16 vCPUs, summing to 2.6 min.", "Our DFT code, r²SCAN relaxation, 5 runs (9 atoms): from 5 s (72 k-points, 2 steps) to 17 s (192 k-points, 6 steps) on 16 vCPUs (AMD EPYC), summing to 64 s.", "Our DFT code, r²SCAN single point with band energies (9 atoms, 240 k-points, bands at 264 k-points): 19 s on 16 vCPUs (AMD EPYC).", "Our DFT code, r²SCAN single point with density of states (9 atoms, 100 k-points, 800-point k-mesh for the density of states): 11 s on 16 vCPUs (AMD EPYC).", "Our DFT code, r²SCAN+SOC single point with density of states (9 atoms, 100 k-points, 800-point k-mesh for the density of states): 44 s on 16 vCPUs (AMD EPYC).", "Together these used 83 vCPU-minutes."]}}